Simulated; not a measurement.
{"formula": "Cs6Br5Cl", "space_group": "C2/m", "property": "effective masses", "method": {"name": "r²SCAN+rVV10 without spin–orbit coupling or phonons, as the bare bands' conductivity masses, averaged over each edge's carriers at 300 K", "program": "The DFT code and BoltzTraP2 26.3.1", "known_error": "We have no test on bands as narrow as its holes', whose masses depend strongly on the functional, and whose real carriers often hop as small polarons, while in our tests the electrons' masses of 12 semiconductors were 8% off HSE06's."}, "notes": ["A carrier's mass is the harmonic mean over directions.", "The distance to the next band is the least at one k-point, among the states within 0.1 eV of the edge.", "Coordinates of k are in the reciprocal axes of the conventional cell.", "The remaining notes are on the crystal's structure and ground state.", "The gap of a halide in r²SCAN+rVV10 is typically 25 to 35% too narrow, by our tests."], "caution": "Some of these results are doubtful; see the notes after them.", "structure": {"cell": {"a": 8.786, "b": 15.216, "c": 8.783, "beta": 109.5}, "sites": [["Cs", "4i", 0.2572, 0, 0.747], ["Cs", "8j", 0.2443, 0.3372, 0.7451], ["Br", "2a", 0, 0, 0], ["Br", "4g", 0, 0.3302, 0], ["Br", "4h", 0, 0.1659, 0.5], ["Cl", "2d", 0, 0.5, 0.5]], "relaxed_in": "r²SCAN+rVV10", "starting_structure": "a calculated one from the Alexandria database"}, "values": {"electron_mass_mₑ": 0.39, "electron_density_of_states_mass_mₑ": 0.39, "effective_density_of_conduction_states_at_300_K_per_cm3": 6e+18, "conduction_bottom_at": "Γ", "distance_to_the_next_conduction_band_eV": 1.15, "hole_mass_mₑ": 4.8, "hole_masses_by_direction_mₑ": {"along [10−1]": 2.4, "along [101]": 9.2, "along b": 9.4}, "hole_density_of_states_mass_mₑ": 16, "effective_density_of_valence_states_at_300_K_per_cm3": 1.6e+21, "valence_top_at": "Γ", "distance_to_the_next_valence_band_eV": 0.0}, "ground_state": {"method": "r²SCAN+rVV10", "program": "dft", "energy_above_hull_meV_per_atom": 43, "magnetic_order": "none"}, "notes_on_the_results": {"notes": ["With spin–orbit coupling the valence top is at a point near k = (0.67, 0, −0.33), so the holes' masses may differ from these.", "The interpolation failed our checks on a uniform k-mesh of 96 points, so these masses are from one of 288, with any finer points near the band edges."]}, "run_times": {"this_property": ["r²SCAN+rVV10 single point with band energies, 12 runs (12 atoms, 3×3×3 k-mesh): from 8 s (bands at 33 k-points) to 71 s (bands at 551 k-points) on 16 vCPUs, summing to 6.2 min.", "r²SCAN+rVV10 single point with band energies (12 atoms, 3×3×3 k-mesh, bands at 1 k-point): 23 s on 4 vCPUs (Intel Xeon).", "BoltzTraP2, band interpolation and Boltzmann transport (12 atoms, 16 bands, 531 irreducible k-points): 26 s on 4 vCPUs (Intel Xeon).", "BoltzTraP2, band interpolation and Boltzmann transport (12 atoms, 16 bands, 1,950 irreducible k-points): 79 s on 32 vCPUs (AMD EPYC).", "Together these used 2.4 vCPU-hours."]}}